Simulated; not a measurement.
{"formula": "C4H12Cl3N4O2Rh", "space_group": "P-1", "property": "relaxed structure and formation energy", "method": {"name": "r²SCAN+rVV10", "program": "dft", "known_error": "On molecular and organic crystals with hydrogen in our tests, none with a Hubbard U, it put 14 formation energies 0.1 eV per atom below their measured enthalpies, and made volumes 5% too small, on average. Its competing phases and elements may have used any of our builds. Put on one zero, their energies agreed within 0.13 meV per atom in nine of ten, but about one magnetic run in fifty ended in another state."}, "notes": ["The hull is built from a list of measured and predicted phases of these elements, in the same method. Most of those were relaxed by a learned potential and then loosely by DFT, which in a few left the potential's cell as it was.", "In our tests the cohesive energies of 22 transition metals missed by 0.4 eV per atom on average, and a compound carries its elements' errors in proportion.", "The formation energy leaves out zero-point energy, which matters with so much hydrogen, and in our tests those of compounds rich in N–H bonds lay 0.06 to 0.19 eV per atom below their measured enthalpies.", "The cohesive energy is relative to free atoms, and not to free molecules.", "An organic compound can lie far above the hull and still keep, since its bonds change only over high barriers.", "The groups are judged by their atoms' distances, and leave out bonds to metals.", "A label such as Rh1 counts that element's sites, in the structure's order.", "The formation energy is relative to fcc Rh, graphite, O₂ molecules, N₂ molecules, H₂ molecules and Cl₂ molecules.", "Our list of phases has no other structure of this formula, so none was compared.", "In a crystal of molecules, the gap in r²SCAN+rVV10 was typically 35 to 45% narrower than by G₀W₀ in our tests."], "structure": {"cell": {"a": 8.354, "b": 8.392, "c": 8.566, "alpha": 87.77, "beta": 79.98, "gamma": 81.58}, "sites": [["Rh", "1a", 0, 0, 0], ["Rh", "1g", 0, 0.5, 0.5], ["C", "2i", 0.2702, 0.4025, 0.6552], ["C", "2i", 0.3314, 0.8676, 0.903], ["C", "2i", 0.413, 0.3155, 0.7181], ["C", "2i", 0.496, 0.8065, 0.8146], ["O", "2i", 0.2485, 0.5612, 0.6814], ["O", "2i", 0.3198, 0.8458, 0.0598], ["N", "2i", 0.1036, 0.6465, 0.6238], ["N", "2i", 0.1511, 0.8883, 0.1442], ["N", "2i", 0.1731, 0.3426, 0.5815], ["N", "2i", 0.207, 0.934, 0.8445], ["H", "2i", 0.0281, 0.6875, 0.7279], ["H", "2i", 0.1234, 0.7765, 0.1865], ["H", "2i", 0.1486, 0.743, 0.5607], ["H", "2i", 0.1687, 0.9507, 0.2403], ["H", "2i", 0.199, 0.2216, 0.5583], ["H", "2i", 0.224, 0.9476, 0.7231], ["H", "2i", 0.3887, 0.322, 0.8473], ["H", "2i", 0.4076, 0.1532, 0.1321], ["H", "2i", 0.4349, 0.1901, 0.6823], ["H", "2i", 0.4931, 0.1531, 0.3086], ["H", "2i", 0.523, 0.3709, 0.6746], ["H", "2i", 0.5152, 0.675, 0.8197], ["Cl", "2i", 0.0927, 0.2442, 0.0353], ["Cl", "2i", 0.1949, 0.5362, 0.2747], ["Cl", "2i", 0.2402, 0.9724, 0.4729]], "relaxed_in": "r²SCAN+rVV10", "before_relaxation": {"source": "a measured one from the Crystallography Open Database", "space_group": "P-1", "cell": {"a": 8.483, "b": 8.508, "c": 8.617, "alpha": 87.86, "beta": 79.59, "gamma": 80.42}, "sites": [["Rh", "1a", 0, 0, 0], ["Rh", "1g", 0, 0.5, 0.5], ["C", "2i", 0.2692, 0.4064, 0.6509], ["C", "2i", 0.3295, 0.8676, 0.8999], ["C", "2i", 0.4123, 0.321, 0.7143], ["C", "2i", 0.4945, 0.8104, 0.8129], ["O", "2i", 0.2439, 0.5649, 0.6767], ["O", "2i", 0.3186, 0.844, 0.0573], ["N", "2i", 0.098, 0.6478, 0.6201], ["N", "2i", 0.1503, 0.8878, 0.1424], ["N", "2i", 0.1754, 0.3475, 0.5794], ["N", "2i", 0.2047, 0.933, 0.8452], ["H", "2i", 0.048, 0.673, 0.696], ["H", "2i", 0.127, 0.792, 0.175], ["H", "2i", 0.137, 0.723, 0.57], ["H", "2i", 0.162, 0.945, 0.221], ["H", "2i", 0.195, 0.251, 0.562], ["H", "2i", 0.224, 0.954, 0.768], ["H", "2i", 0.417, 0.345, 0.809], ["H", "2i", 0.441, 0.143, 0.156], ["H", "2i", 0.45, 0.222, 0.677], ["H", "2i", 0.493, 0.149, 0.285], ["H", "2i", 0.498, 0.36, 0.68], ["H", "2i", 0.498, 0.713, 0.811], ["Cl", "2i", 0.0911, 0.2375, 0.0343], ["Cl", "2i", 0.1895, 0.5363, 0.2754], ["Cl", "2i", 0.2314, 0.9766, 0.4748]]}}, "values": {"formation_energy_eV_per_atom": -0.399, "energy_above_hull_meV_per_atom": 253, "cohesive_energy_eV_per_atom": 4.0, "band_gap_eV": 2.85, "gap_is_direct": false, "least_direct_gap_eV": 2.89, "density_g_per_cm3": 2.03, "volume_Å3_per_atom": 11.25, "magnetic_order": "none", "covalent_groups_of_non_metals_per_formula_unit": {"C2H6N2O": 2}, "dimensions_of_bonding": 0, "is_polar": false, "nearest_neighbours_Å": {"N–H": 1.03, "C–H": 1.09, "C–N": 1.28, "C–O": 1.34, "Rh–N": 2.01, "H–Cl": 2.13}, "neighbours": {"Rh1 and Rh2": "4 N at 2.01 to 2.03 Å and 2 Cl at 2.34 Å [RhN₄Cl₂ octahedron, angles 78 to 102°]", "C1 and C2": "1 N at 1.28 Å, 1 O at 1.34 Å and 1 C at 1.48 Å", "C3 and C4": "3 H at 1.09 Å and 1 C at 1.48 Å", "O1 and O2": "1 C at 1.34 Å and 1 N at 1.47 Å (C–O–N 112 to 113°)", "N1 and N2": "2 H at 1.04 Å (107 to 109° apart), 1 O at 1.47 Å and 1 Rh at 2.03 Å (O–N–Rh 112°)", "N3 and N4": "1 H at 1.03 Å, 1 C at 1.28 Å and 1 Rh at 2.01 Å (C–N–Rh 116°)", "H1, H2, H3, H4, H5 and H6": "1 N at 1.03 to 1.04 Å, facing 1 Cl at 2.13 to 2.23 Å (N–H···Cl 151 to 176°)", "H7, H8, H9, H10, H11 and H12": "1 C at 1.09 Å", "Cl1 and Cl2": "1 H at 2.16 Å (bonded to another atom) and 1 Rh at 2.34 Å", "Cl3": "1 H at 2.13 Å"}, "lowest_mixture_of_other_formulas": [{"formula": "NH4Cl", "space_group": "P-43m", "share_of_atoms": 0.462, "formation_energy_eV_per_atom": -0.706, "structure_is_from": "the Materials Project"}, {"formula": "Rh(NH3)3Cl3", "space_group": "P2_1/m", "share_of_atoms": 0.205, "formation_energy_eV_per_atom": -0.667, "structure_is_from": "the Materials Project"}, {"formula": "C3H3O3N3", "space_group": "C2/c", "share_of_atoms": 0.154, "formation_energy_eV_per_atom": -0.711, "structure_is_from": "the Materials Project"}, {"formula": "C", "share_of_atoms": 0.096}, {"formula": "CO2", "space_group": "Pa-3", "share_of_atoms": 0.058, "formation_energy_eV_per_atom": -1.384, "structure_is_from": "the Materials Project"}, {"formula": "Rh", "share_of_atoms": 0.026}], "energy_above_that_mixture_meV_per_atom": 253}, "measured": ["The calculation began from the structure of COD 7009482 (Kukushkin et al., Journal of the Chemical Society, Dalton Transactions, 2000, doi:10.1039/b001384f)."], "notes_on_the_results": {"notes": ["DFT reaches this structure both by itself and after a learned potential has taken the relaxation's first steps. No distortion of lower symmetry was looked for, except any that an order of spins or orbitals brings, so the crystal may be unstable against one.", "The strongest bonds, judged by their lengths, form separate RhC₄O₂N₄H₁₂Cl₂ groups and single Cl atoms, and the shortest contact between those is H–Cl at 2.13 Å. Between atoms other than H it is N–Cl at 3.11 Å.", "No moments survive from a start with parallel spins.", "The band gap is indirect, from the zone-boundary point k = (0, 0.5, 0.5) to the zone-boundary point k = (0.5, 0.5, 0.5). The least direct gap lies at the zone-boundary point k = (0.5, 0.5, 0.5). Here k is in the reciprocal axes of the conventional cell."]}, "run_times": {"relaxation_and_ground_state": ["The learned potential PET-MAD, first guess at the structure, which DFT may not use (52 atoms): 37 s on 4 vCPUs (AMD EPYC).", "r²SCAN+rVV10 single point, 2 runs (52 atoms, spin-polarised): 15 s (16 k-points) and 18 s (3×3×3 k-mesh) on 16 vCPUs (AMD EPYC).", "r²SCAN+rVV10 relaxation, 4 runs (52 atoms): from 13 s (12 k-points, 8 steps) to 47 s (16 k-points, 12 steps) on 16 vCPUs (AMD EPYC), summing to 2.1 min.", "r²SCAN+rVV10 single point with band energies, 2 runs (52 atoms, 3×3×3 k-mesh): 19 s (bands at 79 k-points) and 21 s (bands at 45 k-points) on 16 vCPUs (AMD EPYC).", "Together these used 55 vCPU-minutes."]}}